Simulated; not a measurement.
{"formula": "Na2C2", "space_group": "I4_1/acd", "property": "electric field gradients and quadrupole couplings", "method": {"name": "r²SCAN", "program": "dft", "known_error": "In our tests on 74 crystals, 83 quadrupole couplings of various elements lay typically 10% from the measured ones, and within 25% four times in five, though small ones can be far off."}, "notes": ["The gradients are for atoms at rest. Vzz is the tensor's principal value of largest size. A coupling is the size of eQVzz/h, for the isotope's tabulated quadrupole moment Q (Stone, IAEA, INDC(NDS)-0833, 2021).", "The remaining notes are on the crystal's structure and ground state.", "The gap in r²SCAN is typically 20 to 30% too narrow, by our tests."], "caution": "Some of these results are doubtful; see the notes after them.", "values": {"sites": {"Na": {"Vzz_1e21_V_per_m2": 0.39, "asymmetry": 0.97, "Vzz_axis": "at 51° to its shortest bond (to C)", "isotope": "23Na", "quadrupole_coupling_size_MHz": 0.975, "highest_NQR_line_MHz": 0.558}, "C": {"Vzz_1e21_V_per_m2": -6.73, "asymmetry": 0.02}}}, "structure": {"origin_choice": 2, "cell": {"a": 6.721, "c": 12.523}, "sites": [["Na", "16e", 0.1864, 0, 0.25], ["C", "16f", 0.0659, 0.3159, 0.125]], "relaxed_in": "r²SCAN", "starting_structure": "a measured one from the Crystallography Open Database"}, "ground_state": {"method": "r²SCAN", "program": "dft", "energy_above_hull_meV_per_atom": 115, "magnetic_order": "none"}, "notes_on_the_results": {"notes": ["Where the asymmetry is near 1, Vzz's sign and axis say little."]}, "run_times": {"this_property": ["r²SCAN single point with electric field gradients (16 atoms, 147 k-points): 8 s on 4 vCPUs (AMD EPYC)."]}}